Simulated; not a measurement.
{"title": "Infrared bands of the groups that end fluorinated MgO(111), with 13.1 bridging F per nm²", "sort": "a face's ending", "surface": "fluorinated MgO(111), with 13.1 bridging F per nm²", "series": [{"series": "faces that are ended with F", "what_changes": "the surface", "here": "fluorinated MgO(111), with 13.1 bridging F per nm²"}], "method": {"structures": "The slab was cut from the bulk crystal, with 3 layers of Mg, of which the lowest is held. Its outer plane is of F. Its back has the same ending, which is held too. r²SCAN+rVV10 in our DFT code relaxed the slab. The periodic cell is 10.28 by 10.28 Å at 120°, with about 10 Å of vacuum along z. For this record each method relaxed all but the 24 held atoms again, in that same cell, by our quasi-Newton optimiser on VASP's forces, to 0.015 eV/Å unless a doubt says otherwise.", "dft": "Plane-wave PAW DFT in VASP 6.6.1, with a cutoff of 520 eV, the Γ point alone, Gaussian smearing of 0.01 eV, a dipole correction, and no spin unless a note says so. A value is r²SCAN+rVV10's unless it names another method.", "vibrations": "Each method's force constants are from central differences of its forces, at ±0.03 Å, or ±0.015 Å for an H on C, N, O, F or another H. Only the atoms whose positions are listed move: the top's ending groups, and usually the atoms that hold them. The others are held in place, and atoms that a translation of the slab relates share their constants.", "bands": "A band gathers nearby modes with one assignment, and gives their summed intensity and their mean wavenumber, weighted by the intensities of r²SCAN+rVV10's modes. Another method's modes, and those with every moving H replaced by D, are matched by overlap, and left out where that is poor. Modes under 300 cm⁻¹ aren't given, nor the slab's own, nor most that are dark because like groups move out of phase. A band's coupling is the kinetic energy that the held neighbours would have as free masses, as a share of its own. It's stated from 4%, where the band is less sure, and the band is left out from 8%, or from 30% for a ligand's own motion. Some that are given still lie among the slab's own phonons, and would mix with them.", "assignments": "Our code makes the assignments, by each bond's share of the potential energy and the bends' kinetic energies. Shares are rough for bends, and for bonds in a ring or a bridge, so a name with a share under half is unsure too. “On” lists a group's bonded neighbours, and a dash says nothing of a bond's order. Symmetric and antisymmetric compare a bridge's bonds to like atoms, and otherwise the like bonds of the atom that is named first. A force constant is the Cartesian one between the bond's two atoms, along the bond, and not a valence one.", "intensities": "An intensity is the usual double-harmonic one, per mole of cells, for only the named directions of the field. The normal one is from the slope of the whole cell's dipole, so it includes the slab's screening, and is that for a field in the vacuum. The in-plane one sums both directions, from PBEsol's Born charges by perturbation theory, with no dipole correction. These are rough on so few k-points, and what their sum misses zero by is taken off the slab's own heavy atoms."}, "known_errors": ["Against 27 measured bands of groups on oxides and nitrides, mostly as powders or films, r²SCAN+rVV10's wavenumbers (with anharmonicity for stretches of H, and otherwise harmonic) are a median 1.5% off, or 27 cm⁻¹, with 11 too high. 25 are within 6%, and the worst is 9% off. Of 24 differences of 20 cm⁻¹ or more between like bands, 19 have the right sign, and their median error is 60%. 2 more measured bands couldn't be matched with a calculated one. 1 hadn't finished, and couldn't turn the verdict. That missed our marks, which were a median of 2.5%, nine in ten within 6%, four signs in five, and differences to 50%.", "Intensities weren't checked on surfaces. In 21 measured bands of 8 small gases, r²SCAN+rVV10's are a median 18% off, and lie between 0.7 and 1.6 times the measured ones, which are themselves unsure by 10 to 20%.", "On 10 structures, letting one more shell of atoms move moved the bands above 1200 cm⁻¹ by a median of under 0.1% (at most 0.9%), and moved or split the lower ones by a median 0.7% (at most 7.4%). The former's intensities of over 10 km/mol changed by a median of under 1% (at most 87%).", "On 10 structures, a cutoff of 800 eV with finer grids (or on a metal a finer k-mesh and semicore shells) moved the bands above 1200 cm⁻¹ by a median 0.4% (at most 0.9%), and moved or split the lower ones by a median 0.2% (at most 2.1%). The former's intensities of over 10 km/mol changed by a median 3% (at most 25%).", "Wavenumbers are unscaled, and are for this one structure at rest, with its periodic images moving in phase. Overtones, Fermi resonances, line widths, temperature, other conformers and sites, and coupling to groups that are held are all left out."], "on_this_surface": {"moving_atoms": "Mg₁₂F₁₂", "modes_given": "15 of 72", "bands": [{"assignment": "antisymmetric Mg–F stretch of F on three Mg", "at": "F73 F74 F75 F76 F77 F78 F79 F80 F81 F82 F83 F84", "mixed_with": "Mg–F stretch of F on three Mg (7%); motion of the slab's own bonds (7%)", "modes": 15, "harmonic_per_cm": {"r²SCAN+rVV10": 414, "rev-vdW-DF2": 403, "PBEsol": 400}, "range_per_cm": [410, 461], "normal_intensity_km_per_mol": {"r²SCAN+rVV10": 0.0, "rev-vdW-DF2": 0.0, "PBEsol": 0.0}, "in_plane_intensity_km_per_mol": {"PBEsol": 5000}, "bond_Å": {"r²SCAN+rVV10": 1.962, "rev-vdW-DF2": 1.972, "PBEsol": 1.969}, "force_constant_eV_per_Å2": 4.8}], "strongest_left_out_for_their_coupling": ["symmetric Mg–F stretch of F on three Mg"], "agreement": "rev-vdW-DF2's wavenumbers lie a mean 2.7% below r²SCAN+rVV10's. PBEsol's wavenumbers lie a mean 3.4% below r²SCAN+rVV10's.", "positions_Å": "Mg61 6.85 2.97 10.56; Mg62 6.85 11.87 10.56; Mg63 6.85 8.90 10.56; Mg64 9.42 16.32 10.56; Mg65 9.42 7.42 10.56; Mg66 9.42 10.39 10.56; Mg67 6.85 14.83 10.56; Mg68 4.28 13.35 10.56; Mg69 6.85 17.80 10.56; Mg70 4.28 10.39 10.56; Mg71 9.42 13.35 10.56; Mg72 6.85 5.94 10.56; F73 5.99 10.39 11.52; F74 8.56 17.80 11.52; F75 8.56 11.87 11.52; F76 5.99 16.32 11.52; F77 5.99 19.28 11.52; F78 3.42 11.87 11.52; F79 8.56 8.90 11.52; F80 5.99 4.45 11.52; F81 3.42 14.84 11.52; F82 5.99 7.42 11.52; F83 5.99 13.35 11.52; F84 8.56 14.83 11.52"}, "run_times": ["r²SCAN+rVV10 relaxation in VASP, after a rough warm-up in PBEsol (84 atoms): 511 s on 16 vCPUs (AMD EPYC).", "r²SCAN+rVV10 force constants and dipole derivatives by finite differences in VASP, after a rough warm-up in PBEsol, 2 runs (84 atoms): 1,033 to 1,859 s each on 16 vCPUs (AMD EPYC).", "rev-vdW-DF2 relaxation in VASP, after a rough warm-up in PBEsol (84 atoms): 692 s on 16 vCPUs (AMD EPYC).", "rev-vdW-DF2 force constants and dipole derivatives by finite differences in VASP, after a rough warm-up in PBEsol, 2 runs (84 atoms): 740 to 1,172 s each on 16 vCPUs (AMD EPYC).", "PBEsol relaxation in VASP, after a rough warm-up in PBEsol (84 atoms): 170 s on 16 vCPUs (AMD EPYC).", "PBEsol force constants and dipole derivatives by finite differences in VASP, after a rough warm-up in PBEsol, 2 runs (84 atoms): 382 to 456 s each on 16 vCPUs (AMD EPYC).", "PBEsol Born charges by perturbation theory in VASP, after a rough warm-up in PBEsol (84 atoms): 878 s on 16 vCPUs (Intel Xeon)."]}